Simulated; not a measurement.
{"formula": "SrMgAl", "space_group": "C2/m", "property": "optical response and colour of a metal", "method": {"name": "r²SCAN", "program": "dft", "known_error": "In our tests on 21 metals, its reflectance near 633 nm missed the measured one by 4 percentage points in the median, but by 19 to 28 in copper, TiN and AuAl₂, and in an earlier test by 38 in VN."}, "notes": ["The spectrum is that of independent particles, without local fields or spin–orbit coupling. The free electrons' damping isn't calculated, but taken as 0.1 eV. The transitions between bands are smeared by 0.1 eV, and their lifetimes, which would smooth peaks and dips, are left out.", "A reflectance is a flat surface's at normal incidence, and the colour is that of its mirror reflection in daylight. They and ε are means over polarisations. The film is free-standing and has that mean ε, and the sunlight is AM1.5G. The sphere is far smaller than the wavelength, and a value for a range is a mean over photon energy.", "The lowest plasmon is taken as the first energy at which ε₁ rises through zero with an ε₂ under 2, or under 5 if that zero is sharp. The strongest peak of energy loss can lie far higher. Over 8 eV ε₁ often grazes zero, so the plasmon can be many eV wide, and another zero could have counted. Its energy hasn't been tested against measurement."], "structure": {"cell": {"a": 11.772, "b": 4.954, "c": 8.137, "beta": 132.91}, "sites": [["Sr", "4i", 0.0564, 0, 0.3067], ["Mg", "4i", 0.3211, 0, 0.9078], ["Al", "4i", 0.3519, 0, 0.3058]], "relaxed_in": "r²SCAN", "starting_structure": "a calculated one from the Alexandria database"}, "values": {"unscreened_plasma_energy_of_free_electrons_eV": 3.41, "least_unscreened_plasma_energy_over_polarisations_eV": 2.5, "polarisation_of_plasmon_and_onset": "in the direction in which the crystal conducts best", "lowest_plasmon_eV": 10.52, "interband_onset_eV": null, "reflectance_percent": {"450 nm": 61, "550 nm": 59, "633 nm": 61, "650 nm": 62}, "permittivity_at_633_nm": {"ε1": -7.6, "ε2": 19}, "interband_ε2": {"0.5 eV": 38, "0.75 eV": 36, "1 eV": 29, "1.25 eV": 28, "1.5 eV": 25, "2 eV": 18, "3 eV": 8.4, "5 eV": 2.8}, "plasmonic_quality_−ε1/ε2_at_633_nm": 0.41, "colour_CIELAB": {"L*": 82, "a*": 1, "b*": -1, "C*": 2}, "sunlight_absorbed_by_an_opaque_piece_percent": 39, "daylight_through_a_10_nm_film_percent": 27, "width_of_hyperbolic_range_eV": 0.0, "absorption_of_a_small_sphere_in_water_um2_per_um3": {"400 to 700 nm": 19, "700 to 1350 nm": 5.1}, "mean_interband_ε2_from_800_to_2500_nm": 30}, "ground_state": {"method": "r²SCAN", "program": "dft", "energy_above_hull_meV_per_atom": 39, "magnetic_order": "none"}, "notes_on_the_results": {"notes": ["The free electrons' plasma energy is 3.41 eV (3.9 at 58° from c, 3.7 along b and 2.5 at 15° from a). The plasmon is given for light polarised in the direction in which the crystal conducts best. With the transitions between bands, the lowest plasmon lies at 10.52 eV, where that polarisation's ε₁ rises through zero and ε₂, with the free electrons' part, is 0.19.", "For light polarised in the direction in which the crystal conducts best, the ε₂ of the transitions between bands is already over 1 at 0.3 eV, the lowest energy that is looked at, so no onset is given. A clear window, in which it stays under 1 just above the plasmon, is looked for only where the plasmon lies under 5 eV.", "At 633 nm, by axis, ε is −13 + 21i at 66° from a, −7.6 + 21i at 23° from c and −2.6 + 14i along b. Depending on the polarisation, the reflectance runs from 52 to 65%, a contrast of 13 points.", "The absorption of a small sphere of it in water has no strong, clear peak between 0.5 and 5 eV, but rises to 172 μm² per μm³ by 5 eV. The sphere's plasmon needs ε₁ near −3.5 and a small ε₂.", "From 0.51 eV to 1.71 eV, ε₁ is negative for one polarisation and positive for another. But to count as hyperbolic it has to be larger in size than ε₂ in both, and no such range is 0.05 eV wide. Within that stretch it comes nearest at 1.36 eV, where ε is −13 + 24i at 64° from c and 16 + 28i at 21° from a."]}, "run_times": {"this_property": ["r²SCAN single point with independent-particle optics (6 atoms, 360 k-points, 82 bands, k·p interpolation between the k-points): 2.1 min on 4 vCPUs (Intel Xeon)."]}}